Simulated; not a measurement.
{"formula": "CrNi4Zn3", "space_group": "P4/mmm", "property": "orbital make-up of the electronic states", "method": {"name": "r²SCAN, with Löwdin's projections of the states", "program": "our DFT code", "known_error": "In our tests on 61 crystals, our DFT code and VASP agreed within 0.05 eV on a centre and 1 point on a share nine times in ten, but another choice of orbitals often changes a share by 10 to 60% of itself, and typically moves a centre by 0.1 eV, or by 0.3 for an early metal's d and 0.7 for a metal's p."}, "notes": ["Our DFT code projects the states on free atoms' orbitals, made orthogonal by Löwdin's method, and our own script averages over energy, so counts and shares are approximate.", "A shell's centre is the mean energy of the middle 80% of its filled states, over all its element's atoms, and its marks are the means around their 10% and 90% points. Its count includes its share of the bonds, so a formally empty shell has one too.", "In our tests against measurement (in arXiv:1505.05245 and arXiv:2007.11150), r²SCAN put the d states of Zn and Cd 1.6 to 3.2 eV too high.", "Energies are from the Fermi level, and states are counted down to −12 eV, or −17 for Cr 3d and Zn 3d. A shell may have gaps between its marks, so its centre is a mean and needn't be a level. Weight in a distant band can pull a mark far out, and the centre too.", "Densities of states are of both spins, and are converged to about 5%, except beside narrow peaks and in dips. Those at the Fermi level are averaged over about 0.1 eV, so beside a steep edge they take in its tail.", "The rest of the states lies in shells that aren't named, such as most elements' outer s, or in no orbital, as between the atoms. Most metals' empty p shells aren't projected on, so their neighbours' counts and shares take in part of that weight.", "The remaining notes are on the crystal's structure and ground state.", "r²SCAN puts the magnetic metals Cr, Fe and Co too low in energy beside many of their compounds, so one that has been made can seem unstable, most of all where that element is among its competing phases.", "r²SCAN can give a metal moments that are too large, or that the real one lacks, and can choose the wrong order."], "values": {"filled_shells": {"Cr 3d": {"electrons_per_atom": 5.1, "centre_eV": -2.15, "lower_mark_eV": -3.9, "upper_mark_eV": -0.5}, "Ni 3d": {"electrons_per_atom": 9.0, "centre_eV": -1.81, "lower_mark_eV": -3.4, "upper_mark_eV": -0.8}, "Zn 3d": {"electrons_per_atom": 10.0, "centre_eV": -7.42, "lower_mark_eV": -8.0, "upper_mark_eV": -6.7}}, "states_at_the_fermi_level_per_eV_per_atom": 0.55, "mean_states_per_eV_per_atom_in_ranges_from_the_fermi_level": {"−1.5 to 0 eV": 1.56, "−0.3 to 0 eV": 0.54, "0 to 0.3 eV": 0.44, "0 to 1.5 eV": 0.39}, "shares_at_the_fermi_level_percent": {"Ni 3d": 57, "Cr 3d": 23, "Zn 3d": 1, "the rest": 19}, "states_at_the_fermi_level_per_eV_per_atom_of_its_element": {"Cr 3d": 1.03, "Ni 3d": 0.63, "Zn 3d": 0.011}}, "structure": {"cell": {"a": 2.623, "c": 13.508}, "sites": [["Cr", "1a", 0, 0, 0], ["Ni", "2h", 0.5, 0.5, 0.129], ["Ni", "2h", 0.5, 0.5, 0.3762], ["Zn", "1b", 0, 0, 0.5], ["Zn", "2g", 0, 0, 0.2534]], "relaxed_in": "r²SCAN", "starting_structure": "a calculated one from the Alexandria database"}, "ground_state": {"method": "r²SCAN", "program": "our DFT code", "energy_above_hull_meV_per_atom": 13, "magnetic_order": "antiferromagnetic"}, "notes_on_the_results": {"notes": ["Within 1.5 eV of the Fermi level the density of states, per eV and atom and averaged over about 0.1 eV, is highest (2.72) at −1.05 eV. It stays above half of that from −2.58 to −0.73 eV, which reaches beyond those 1.5 eV. Within 1.5 eV of the Fermi level it is lowest (0.30) at +0.35 eV."]}, "run_times": {"this_property": ["Our DFT code, r²SCAN single point with density of states (16 atoms, 300 k-points, 1,620-point k-mesh for the density of states, spin-polarised): 62 s on 16 vCPUs (Intel Xeon)."]}}